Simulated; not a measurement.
{"formula": "Dy2S3", "space_group": "Pnma", "property": "relaxed structure and ground state", "method": {"name": "B3LYP", "program": "our DFT code", "in_general": "The crystal is relaxed with density functional theory in our DFT code, a plane-wave PAW code, using B3LYP, a hybrid functional that was fitted to molecules, with a fifth of exact exchange, with spin. DFT starts from a learned potential's guess (PET-MAD or PET-OMat) where that lies near the starting structure, and from the starting structure too where the guess goes far. A few collinear magnetic orders are tried wherever a moment survives, and the relaxation keeps the starting symmetry unless such an order lowers it. All this is at 0 K, for perfectly ordered crystals, without zero-point energy, spin–orbit coupling, a Hubbard U or long-range dispersion forces. Here r²SCAN relaxes each crystal first and searches its magnetic orders. B3LYP then relaxes it again on a coarser k-mesh, and its energy is corrected to the usual mesh by the change that r²SCAN shows between the two. In HSE06, where we tested it, that leaves an error of about 2 meV per atom in an insulator, and up to 20 in a metal. Where both functionals give a crystal no moments and a gap of over 0.15 eV, and r²SCAN shows that the coarser mesh displaces its structure, that is corrected in the same way.", "caveats": ["Holding 4f in the core can leave false steps in formation energy against La and Lu, which keep it in the valence. We haven't measured them in B3LYP. A frozen 4f shell overstates the lanthanides' contraction. In our r²SCAN tests against measured cells, insulators' volumes were typically 2% too large with Pr or Nd and 1 to 2% too small with Dy to Tm, against 0.5% too large with Y, La or Lu.", "Our PAW files hold the 4f electrons of Dy in the core, as those of a trivalent ion, so its 4f moments and levels are left out unless a method treats that shell by name."]}, "notes": ["Dy is calculated as trivalent, with its 4f electrons held in the core, so their moment and levels are left out. Its PAW file is pslibrary's, regenerated by Quantum ESPRESSO 7.5's atomic code with an added f projector that was set by agreement with VASP.", "Holding 4f in the core can leave false steps in formation energy against La and Lu, which keep it in the valence. We haven't measured them in B3LYP. A frozen 4f shell overstates the lanthanides' contraction. In our r²SCAN tests against measured cells, insulators' volumes were typically 2% too large with Pr or Nd and 1 to 2% too small with Dy to Tm, against 0.5% too large with Y, La or Lu."], "structure": {"cell": {"a": 7.561, "b": 3.902, "c": 15.247}, "sites": [["Dy", "4c", 0.1211, 0.25, 0.2105], ["Dy", "4c", 0.266, 0.25, 0.961], ["S", "4c", 0.0182, 0.25, 0.396], ["S", "4c", 0.1646, 0.25, 0.7812], ["S", "4c", 0.3819, 0.25, 0.5715]], "relaxed_in": "B3LYP", "starting_structure": "a measured one from the Crystallography Open Database", "before_relaxation": {"space_group": "Pnma", "cell": {"a": 7.284, "b": 3.881, "c": 15.143}, "sites": [["Dy", "4c", 0.1406, 0.25, 0.2043], ["Dy", "4c", 0.2669, 0.25, 0.9571], ["S", "4c", 0.0093, 0.25, 0.3921], ["S", "4c", 0.1499, 0.25, 0.7816], ["S", "4c", 0.3754, 0.25, 0.567]]}}, "values": {"volume_Å3_per_atom": 22.49, "density_g_per_cm3": 6.22, "formation_energy_eV_per_atom": -2.334, "band_gap_eV": 1.98, "least_direct_gap_eV": 2.05, "magnetic_order_without_4f_moments": "none"}, "measured": ["Measured at an unlisted temperature: a = 7.284 Å, b = 3.881 Å and c = 15.143 Å (Meetsma et al., Acta Crystallographica C, 1991; COD 2000171). The relaxed volume is 5.1% larger. In the measured cell, the relaxed fractional coordinates put every atom within 0.17 Å of its measured place."], "notes_on_the_results": {"notes": ["Relaxed Dy₂S₃: space group Pnma, 20 atoms in the primitive cell, 22.49 Å³ per atom, 6.22 g/cm³", "Neighbours: Dy1 has 8 S (7 at 2.76 to 2.93 and 1 at 3.41 Å). Dy2 has 7 S at 2.73 to 2.95 Å. S1 has 5 Dy (4 at 2.73 to 2.93 and 1 at 3.41 Å). S2 has 5 Dy (2 at 2.76, 1 at 2.85 and 2 at 2.91 Å). S3 has 5 Dy (2 at 2.81, 2 at 2.88 and 1 at 2.95 Å). The shortest Dy–Dy distance is 3.90 Å.", "Formation energy: −2.334 eV per atom, from hcp Dy (space group P6_3/mmc, with weak antiferromagnetic 5d moments in B3LYP) and orthorhombic S₈ (space group Fddd).", "Magnetism: no moments. Dy's 4f moment is left out, since its 4f electrons are held in the core.", "r²SCAN had relaxed the crystal to 21.45 Å³ per atom.", "Band gap (B3LYP): 1.98 eV, indirect, from a point near k = (0.42, 0, 0) to Γ. The least direct gap is 2.05 eV, at Γ. On this structure r²SCAN's gap is 1.03 eV, and its least direct gap is 1.11 eV. Here k is in the reciprocal axes of the conventional cell."]}, "run_times": {"this_calculation": ["The learned potential PET-OMat, first guess at the structure, which DFT may not use (20 atoms): 9 s on 4 vCPUs (Intel Xeon).", "Our DFT code, r²SCAN single point, 4 runs (20 atoms): from 17 s (18 k-points) to 44 s (96 k-points) on 4 vCPUs (Intel Xeon), summing to 2.2 min.", "Our DFT code, r²SCAN relaxation (20 atoms, 24 k-points, 5 steps): 10 s on 16 vCPUs (Intel Xeon).", "Our DFT code, B3LYP relaxation (20 atoms, 18 k-points, 8 steps): 8.9 min on 16 vCPUs (AMD EPYC).", "Our DFT code, r²SCAN single point with band energies (20 atoms, 24 k-points, bands at 44 k-points): 8 s on 16 vCPUs (AMD EPYC).", "Our DFT code, r²SCAN single point with band energies, 2 runs (20 atoms, 24 k-points): 15 s (bands at 7 k-points) and 42 s (bands at 8 k-points) on 4 vCPUs.", "Our DFT code, B3LYP single point with band energies (20 atoms, 32 k-points, bands at 1 k-point): 1.9 min on 32 vCPUs (Intel Xeon).", "Together these used 3.7 vCPU-hours."]}}